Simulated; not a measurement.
{"material": "LaAl₀.₇₅Sc₀.₂₅O₃/AgTa₀.₅Nb₀.₅O₃ on LaAl₀.₇₅Sc₀.₂₅O₃(001)", "family": "junctions of perovskite oxides", "design": {"substrate": "LaAl0.75Sc0.25O3", "face": "001", "first": "LaAl0.75Sc0.25O3", "second": "AgTa0.5Nb0.5O3"}, "junction": "LaAl₀.₇₅Sc₀.₂₅O₃/AgTa₀.₅Nb₀.₅O₃ on LaAl₀.₇₅Sc₀.₂₅O₃(001)", "structure": "perovskite", "substrate": "LaAl₀.₇₅Sc₀.₂₅O₃", "face": "(001)", "method": {"program": "dft", "version": "0.2.0 for most permittivities and relaxations of superlattices", "settings": "PAW at 520 eV. Each layer is relaxed in r²SCAN as a strained bulk crystal. Its band edges are those of a dielectric-dependent hybrid, which is PBE0 with its share of exact exchange set once to the inverse of the layer's electronic permittivity in r²SCAN. r²SCAN adds the shifts from a finer k-mesh and from spin–orbit coupling. The potentials at the atoms of an r²SCAN superlattice line up the two layers, whose middles are held while the interfaces relax, and the barriers are the mean of its two interfaces'."}, "check_against_measurements": {"summary": "The barrier for holes was compared with five measured junctions (Schafranek et al., 2011; Treske et al., 2015; Baniecki et al., 2017; Kim et al., 2019; Hoffmann et al., 2026), which are too few for a verdict. Two of the five are photoemission values that their authors think 0.3 and 0.4 eV too small, and two more junctions were left out since laboratories disagree. Its mean error was 0.58 eV in a value, more than the measured values' mean size of 0.34 eV, and 0.43 eV in a change between two junctions, which beats predicting no change (0.73 eV) only through one of the five. Two barriers calculated as 1.1 eV were measured as 0.16 and 0.30 eV, and one calculated as −0.54 eV as 0.15 eV. HSE06, which hadn't been chosen beforehand, did better on the same five, with 0.37 eV in a value and 0.16 eV in a change. The barrier for electrons did worse than predicting no change, with a mean error of 1.2 eV on six junctions, whose values were derived from valence offsets and gaps, or from tunnelling fits that their authors call underestimates (Kim et al., 2017 and 2019; Cho et al., 2021). Alloys and the gaps are unchecked.", "properties": {"barrier for holes": {"bar": "missed, with too few cases, an error in a change of 0.43 eV, against a bar of 0.35 and 0.73 for predicting no change, and an error in a value of 0.58 eV, against a bar of 0.17", "least_change_taken_as_resolved": "0.75 eV"}}, "failed": {"barrier for electrons": "an error in a change of 0.83 eV, against a bar of 0.13 and 0.27 for predicting no change"}}, "warnings": "An alloy is one small ordered cell, the interfaces are undoped, and the atoms don't vibrate. Whether a layer could be grown, or would relax its strain, separate or take another structure, is untested. Each bulk layer keeps a centre of inversion, so a ferroelectric is calculated unpolarised. The superlattice's free planes can polarise. In five junctions with a titanate, barring their moves in the plane changed the r²SCAN line-up by up to 0.05 eV. Relaxed in the DFT code's r²SCAN, eleven alloys' lattice constants lay from 0.1% below to 0.8% above the interpolated ones, so an alloy's strains can be out by that much. Two B cations in equal amounts are in rock-salt order, whose gap may be far from a random alloy's. The layers share an AO plane at one interface and a BO₂ plane at the other, and the barriers are the mean of the two. Those planes leave no charge even where the cations' valences differ, so any electron gas is left out.", "definitions": "The barrier for electrons is the second layer's conduction edge less the first's, and that for holes is the first's valence edge less the second's. Of the four methods, the last is the result, and the only one that the check against measurements speaks of. The substrate only sets the lattice in the plane. Strain is positive under tension, against a lattice that in an alloy is interpolated linearly between calculated ones.", "barriers_from_the_first_layer_into_the_second_eV": {"r²SCAN": {"electrons": -2.355, "holes": -0.496}, "HSE06": {"electrons": -2.327, "holes": -0.427}, "dielectric-dependent hybrid": {"electrons": -2.51, "holes": -0.897}, "that hybrid with spin–orbit coupling": {"electrons": -2.52, "holes": -0.939}}, "calculated_alignment": "straddling (type I)", "layers": [{"material": "LaAl₀.₇₅Sc₀.₂₅O₃", "is_an_ordered_model_of_an_alloy": true, "strains_along_the_cell_vectors_in_the_plane_percent": [0.0, 0.0], "principal_strains_in_the_plane_percent": [0.0, 0.0], "strain_along_the_growth_percent": 0.28, "mean_bonds_A": {"Al–O": 1.918, "Sc–O": 2.054}, "mean_B_O_B_angles_degrees": {"in the plane": 162.6, "across the plane": 165.8}, "electronic_permittivity_r2scan": 4.49, "share_of_exact_exchange": 0.223, "orbitals_of_the_edges_r2scan": {"valence": {"O 2p": 0.975, "La 5p": 0.013, "La 4f": 0.007}, "conduction": {"O 2s": 0.048, "O 2p": 0.045, "Sc 3d": 0.005, "La 5d": 0.798, "La 4f": 0.103}}, "gap_eV": {"r²SCAN": 4.489, "HSE06": 5.442, "dielectric-dependent hybrid": 5.95, "that hybrid with spin–orbit coupling": 5.934}, "structure_before_relaxing_A": {"symbols": ["O", "O", "O", "O", "O", "O", "O", "O", "O", "O", "O", "O", "Al", "Al", "Al", "Sc", "La", "La", "La", "La"], "cell": [[5.455, 0.0, 0.0], [0.0, 5.455, 0.0], [0.0, 0.0, 7.715]], "positions": [[1.227375, 1.500125, -0.192863], [3.954875, 1.227375, 0.192863], [1.500125, 4.227625, -0.192863], [4.227625, 3.954875, 0.192863], [0.272766, 0.0, 1.92875], [2.454734, 2.7275, 1.92875], [1.227375, 1.500125, 4.050363], [3.954875, 1.227375, 3.664637], [1.500125, 4.227625, 4.050363], [4.227625, 3.954875, 3.664637], [-0.272766, 0.0, 5.78625], [3.000266, 2.7275, 5.78625], [0.0, 0.0, 0.0], [2.7275, 2.7275, 0.0], [0.0, 0.0, 3.8575], [2.7275, 2.7275, 3.8575], [2.7275, 0.0, 1.92875], [0.0, 2.7275, 1.92875], [2.7275, 0.0, 5.78625], [0.0, 2.7275, 5.78625]]}, "structure_after_relaxing_A": {"symbols": ["O", "O", "O", "O", "O", "O", "O", "O", "O", "O", "O", "O", "Al", "Al", "Al", "Sc", "La", "La", "La", "La"], "cell": [[5.455, 0.0, 0.0], [0.0, 5.455, 0.0], [-0.006504, 0.053636, 7.736385]], "positions": [[1.435989, 1.328156, 7.519598], [4.182987, 1.446233, 0.086456], [1.265509, 4.062403, 7.64993], [4.012507, 4.18048, 0.216788], [0.221781, 0.119049, 1.905004], [2.511559, 2.645887, 1.833082], [1.045246, 1.580172, 4.073898], [3.896741, 1.071463, 3.769701], [1.551755, 4.437173, 3.966685], [4.403251, 3.928464, 3.662487], [5.226715, -0.065413, 5.831381], [2.936937, 2.862749, 5.903304], [-0.0, -0.0, -0.0], [2.7275, 2.7275, 0.0], [-0.003252, 0.026818, 3.868193], [2.724248, 2.754318, 3.868193], [2.721684, 0.005462, 1.889755], [0.008209, 2.706698, 1.873602], [2.726812, 0.048174, 5.846631], [-0.014712, 2.801938, 5.862783]]}}, {"material": "AgTa₀.₅Nb₀.₅O₃", "is_an_ordered_model_of_an_alloy": true, "strains_along_the_cell_vectors_in_the_plane_percent": [-1.78, -1.78], "principal_strains_in_the_plane_percent": [-1.78, -1.78], "strain_along_the_growth_percent": 1.32, "mean_bonds_A": {"Ta–O": 1.982, "Nb–O": 1.984}, "mean_B_O_B_angles_degrees": {"in the plane": 155.7, "across the plane": 167.0}, "electronic_permittivity_r2scan": 6.65, "share_of_exact_exchange": 0.15, "orbitals_of_the_edges_r2scan": {"valence": {"O 2p": 0.415, "Ag 4d": 0.584}, "conduction": {"Ta 5d": 0.41, "Nb 4d": 0.581}}, "gap_eV": {"r²SCAN": 1.637, "HSE06": 2.688, "dielectric-dependent hybrid": 2.544, "that hybrid with spin–orbit coupling": 2.474}, "structure_before_relaxing_A": {"symbols": ["O", "O", "O", "O", "O", "O", "O", "O", "O", "O", "O", "O", "Ta", "Nb", "Nb", "Ta", "Ag", "Ag", "Ag", "Ag"], "cell": [[5.455, 0.0, 0.0], [0.0, 5.455, 0.0], [0.0, 0.0, 7.940226]], "positions": [[1.227375, 1.500125, -0.198494], [3.954875, 1.227375, 0.198494], [1.500125, 4.227625, -0.198494], [4.227625, 3.954875, 0.198494], [0.272766, 0.0, 1.985056], [2.454734, 2.7275, 1.985056], [1.227375, 1.500125, 4.168607], [3.954875, 1.227375, 3.771619], [1.500125, 4.227625, 4.168607], [4.227625, 3.954875, 3.771619], [-0.272766, 0.0, 5.955169], [3.000266, 2.7275, 5.955169], [0.0, 0.0, 0.0], [2.7275, 2.7275, 0.0], [0.0, 0.0, 3.970113], [2.7275, 2.7275, 3.970113], [2.7275, 0.0, 1.985056], [0.0, 2.7275, 1.985056], [2.7275, 0.0, 5.955169], [0.0, 2.7275, 5.955169]]}, "structure_after_relaxing_A": {"symbols": ["O", "O", "O", "O", "O", "O", "O", "O", "O", "O", "O", "O", "Ta", "Nb", "Nb", "Ta", "Ag", "Ag", "Ag", "Ag"], "cell": [[5.455, 0.0, 0.0], [0.0, 5.455, 0.0], [-0.00259, 0.0, 7.958432]], "positions": [[1.089908, 1.633518, 7.795162], [3.820105, 1.094296, 0.162583], [1.632305, 4.360704, 7.795849], [4.362501, 3.821482, 0.16327], [0.218914, 0.053004, 1.985841], [2.507291, 2.780504, 1.993375], [1.09131, 1.633204, 4.141799], [3.818704, 1.093982, 3.815946], [1.633706, 4.361018, 4.142486], [4.3611, 3.821796, 3.816633], [5.233496, -0.053004, 5.972591], [2.945119, 2.674496, 5.965057], [-0.0, -0.0, 0.0], [2.7275, 2.7275, 0.0], [-0.001295, -0.0, 3.979216], [2.726205, 2.7275, 3.979216], [2.723232, -0.050587, 1.989283], [0.002973, 2.676913, 1.989933], [2.729177, 0.050587, 5.969149], [-0.005563, 2.778087, 5.968499]]}}], "superlattice": {"thicknesses_A": {"AgTa₀.₅Nb₀.₅O₃": 21.9, "LaAl₀.₇₅Sc₀.₂₅O₃": 25.1}, "atoms_held": [1, 3, 6, 8, 11, 14, 17, 20, 23, 26, 29, 31, 34, 36, 39, 42, 45, 48, 51, 53, 56, 59, 63, 66, 70, 73, 76, 79, 82, 85, 89, 92, 95, 98, 102, 105, 108, 111, 115, 118], "structure_before_relaxing_A": {"symbols": ["O", "O", "O", "O", "O", "O", "O", "O", "O", "O", "O", "O", "O", "O", "O", "O", "O", "O", "O", "O", "O", "O", "O", "O", "O", "O", "O", "O", "O", "O", "O", "O", "O", "Ta", "Ta", "Ta", "Nb", "Nb", "Nb", "Nb", "Nb", "Ta", "Ta", "Ta", "Ag", "Ag", "Ag", "Ag", "Ag", "Ag", "Ag", "Ag", "Ag", "Ag", "Ag", "O", "O", "O", "O", "O", "O", "O", "O", "O", "O", "O", "O", "O", "O", "O", "O", "O", "O", "O", "O", "O", "O", "O", "O", "O", "O", "O", "O", "O", "O", "O", "O", "O", "O", "O", "O", "O", "O", "O", "Al", "Al", "Al", "Al", "Al", "Al", "Al", "Al", "Al", "Al", "Sc", "Sc", "Sc", "La", "La", "La", "La", "La", "La", "La", "La", "La", "La", "La", "La", "La"], "cell": [[5.455, 0.0, 0.0], [0.0, 5.455, 0.0], [-0.02826, 0.174317, 47.028939]], "positions": [[1.064238, 1.807835, 46.865669], [1.089908, 1.633518, 7.795162], [1.087318, 1.633518, 15.753594], [3.817515, 1.094296, 8.121015], [3.814925, 1.094296, 16.079447], [1.606635, 4.535021, 46.866356], [1.632305, 4.360704, 7.795849], [1.629715, 4.360704, 15.754281], [4.359911, 3.821482, 8.121702], [4.357321, 3.821482, 16.080134], [0.218914, 0.053004, 1.985841], [0.216324, 0.053004, 9.944273], [0.213734, 5.508004, 17.902705], [2.507291, 2.780504, 1.993375], [2.504701, 2.780504, 9.951807], [2.502111, 2.780504, 17.910239], [1.09131, 1.633204, 4.141799], [1.08872, 1.633204, 12.100231], [1.08613, 1.633204, 20.058663], [3.818704, 1.093982, 3.815946], [3.816114, 1.093982, 11.774378], [3.813524, 1.093982, 19.73281], [1.633706, 4.361018, 4.142486], [1.631116, 4.361018, 12.100918], [1.628526, 4.361018, 20.05935], [4.3611, 3.821796, 3.816633], [4.35851, 3.821796, 11.775065], [4.35592, 3.821796, 19.733497], [5.233496, 5.401996, 5.972591], [5.230906, 5.401996, 13.931023], [2.945119, 2.674496, 5.965057], [2.942529, 2.674496, 13.923489], [2.939939, 2.674496, 21.881921], [0.0, 0.0, -0.0], [-0.00259, 5.455, 7.958432], [-0.00518, 5.455, 15.916864], [2.72491, 2.7275, 7.958432], [2.72232, 2.7275, 15.916864], [-0.001295, 5.455, 3.979216], [-0.003885, 5.455, 11.937648], [-0.006475, 5.455, 19.89608], [2.726205, 2.7275, 3.979216], [2.723615, 2.7275, 11.937648], [2.721025, 2.7275, 19.89608], [2.723232, 5.404413, 1.989283], [2.720642, 5.404413, 9.947715], [2.718052, 5.404413, 17.906147], [0.002973, 2.676913, 1.989933], [0.000383, 2.676913, 9.948365], [-0.002207, 2.676913, 17.906797], [2.729177, 0.050587, 5.969149], [2.726587, 5.505587, 13.927581], [5.449437, 2.778087, 5.968499], [-0.008153, 2.778087, 13.926931], [-0.010743, 2.778087, 21.885363], [1.433744, 1.287929, 23.602997], [1.42724, 1.341565, 31.339382], [1.420736, 1.395201, 39.075767], [4.174238, 1.459642, 23.90624], [4.167734, 1.513278, 31.642625], [4.16123, 1.566914, 39.37901], [4.182987, 1.446233, 0.086456], [1.263264, 4.022176, 23.733329], [1.25676, 4.075812, 31.469714], [1.250256, 4.129448, 39.206099], [4.003758, 4.193889, 24.036572], [3.997254, 4.247525, 31.772957], [3.99075, 4.301161, 39.509342], [4.012507, 4.18048, 0.216788], [0.213032, 0.132458, 25.724788], [0.206528, 0.186094, 33.461173], [0.200024, 0.23973, 41.197558], [2.50281, 2.659296, 25.652866], [2.496306, 2.712932, 33.389251], [2.489802, 2.766568, 41.125636], [1.036497, 1.593581, 27.893682], [1.029993, 1.647217, 35.630067], [1.023489, 1.700853, 43.366452], [3.887992, 1.084872, 27.589485], [3.881488, 1.138508, 35.32587], [3.874984, 1.192144, 43.062255], [1.543006, 4.450582, 27.786469], [1.536502, 4.504218, 35.522854], [1.529998, 4.557854, 43.259239], [4.394502, 3.941873, 27.482271], [4.387998, 3.995509, 35.218656], [4.381494, 4.049145, 42.955041], [5.22447, 5.34936, 21.91478], [5.217966, 5.402996, 29.651165], [5.211462, 5.456632, 37.38755], [5.204958, 5.510268, 45.123935], [2.928188, 2.876158, 29.723088], [2.921684, 2.929794, 37.459473], [2.91518, 2.98343, 45.195858], [-0.008749, 5.468409, 23.819784], [-0.015253, 5.522045, 31.556169], [-0.021757, 5.575681, 39.292554], [2.718751, 2.740909, 23.819784], [2.712247, 2.794545, 31.556169], [2.705743, 2.848181, 39.292554], [2.7275, 2.7275, -0.0], [-0.012001, 5.495227, 27.687977], [-0.018505, 5.548863, 35.424362], [-0.025009, 5.602499, 43.160747], [2.715499, 2.767727, 27.687977], [2.708995, 2.821363, 35.424362], [2.702491, 2.874999, 43.160747], [2.712935, 5.473871, 25.709539], [2.706431, 5.527507, 33.445924], [2.699927, 5.581143, 41.182309], [-0.00054, 2.720107, 25.693386], [-0.007044, 2.773743, 33.429771], [-0.013548, 2.827379, 41.166156], [2.724567, 5.462947, 21.93003], [2.718063, 5.516583, 29.666415], [2.711559, 5.570219, 37.4028], [2.705055, 0.168855, 45.139185], [5.431539, 2.815347, 29.682567], [5.425035, 2.868983, 37.418952], [5.418531, 2.922619, 45.155337]]}, "structure_after_relaxing_A": {"symbols": ["O", "O", "O", "O", "O", "O", "O", "O", "O", "O", "O", "O", "O", "O", "O", "O", "O", "O", "O", "O", "O", "O", "O", "O", "O", "O", "O", "O", "O", "O", "O", "O", "O", "Ta", "Ta", "Ta", "Nb", "Nb", "Nb", "Nb", "Nb", "Ta", "Ta", "Ta", "Ag", "Ag", "Ag", "Ag", "Ag", "Ag", "Ag", "Ag", "Ag", "Ag", "Ag", "O", "O", "O", "O", "O", "O", "O", "O", "O", "O", "O", "O", "O", "O", "O", "O", "O", "O", "O", "O", "O", "O", "O", "O", "O", "O", "O", "O", "O", "O", "O", "O", "O", "O", "O", "O", "O", "O", "O", "Al", "Al", "Al", "Al", "Al", "Al", "Al", "Al", "Al", "Al", "Sc", "Sc", "Sc", "La", "La", "La", "La", "La", "La", "La", "La", "La", "La", "La", "La", "La"], "cell": [[5.455, 0.0, 0.0], [0.0, 5.455, 0.0], [-0.02826, 0.174317, 47.028939]], "positions": [[1.403542, 1.529988, 46.756874], [1.089908, 1.633518, 7.795162], [1.077202, 1.643647, 15.737789], [3.817515, 1.094296, 8.121015], [3.815553, 1.101548, 16.058361], [1.283474, 4.215445, 46.813533], [1.632305, 4.360704, 7.795849], [1.63707, 4.371924, 15.79148], [4.359911, 3.821482, 8.121702], [4.348305, 3.829531, 16.104981], [0.300387, 0.057727, 2.040577], [0.216324, 0.053004, 9.944273], [0.182051, 5.584263, 17.908708], [2.474899, 2.723, 1.970079], [2.504701, 2.780504, 9.951807], [2.500649, 2.719139, 17.92048], [1.10662, 1.601919, 4.180392], [1.08872, 1.633204, 12.100231], [1.139762, 1.595542, 20.156213], [3.830312, 1.076124, 3.806357], [3.816114, 1.093982, 11.774378], [3.769574, 1.034944, 19.885286], [1.617035, 4.332348, 4.156619], [1.631116, 4.361018, 12.100918], [1.689928, 4.400847, 20.031369], [4.368261, 3.815978, 3.771187], [4.35851, 3.821796, 11.775065], [4.390182, 3.799339, 19.70796], [5.199356, 5.375432, 5.991225], [5.230906, 5.401996, 13.931023], [2.951351, 2.670278, 5.968198], [2.942529, 2.674496, 13.923489], [2.920203, 2.80871, 21.862751], [-0.010161, 0.030717, 0.174985], [-0.00259, 5.455, 7.958432], [-0.008141, 5.417948, 15.920869], [2.72491, 2.7275, 7.958432], [2.703413, 2.685903, 15.906732], [-0.002541, 5.496737, 4.072711], [-0.003885, 5.455, 11.937648], [-0.009896, 5.466693, 19.922821], [2.740461, 2.764467, 3.886413], [2.723615, 2.7275, 11.937648], [2.732262, 2.749621, 19.903317], [2.753727, 5.442583, 1.937687], [2.720642, 5.404413, 9.947715], [2.726325, 5.407135, 17.894701], [0.017535, 2.741093, 1.921671], [0.000383, 2.676913, 9.948365], [0.010088, 2.663508, 17.922519], [2.69249, 0.07784, 5.965311], [2.726587, 5.505587, 13.927581], [5.433617, 2.775635, 5.963037], [-0.008153, 2.778087, 13.926931], [-0.003629, 2.746692, 22.115992], [1.419022, 1.311444, 23.652777], [1.42724, 1.341565, 31.339382], [1.414804, 1.403254, 39.082149], [4.085394, 1.373391, 23.895987], [4.167734, 1.513278, 31.642625], [4.153748, 1.564491, 39.388174], [4.151568, 1.50271, 0.071564], [1.351912, 4.111029, 23.762694], [1.25676, 4.075812, 31.469714], [1.253615, 4.138372, 39.200448], [4.018507, 4.182528, 23.993065], [3.997254, 4.247525, 31.772957], [3.995192, 4.300928, 39.507326], [3.97204, 4.198276, 0.152842], [0.179574, 0.132695, 25.723432], [0.206528, 0.186094, 33.461173], [0.204844, 0.233444, 41.190429], [2.528442, 2.676323, 25.641269], [2.496306, 2.712932, 33.389251], [2.481942, 2.789325, 41.123735], [1.035835, 1.592347, 27.868425], [1.029993, 1.647217, 35.630067], [1.02137, 1.7112, 43.347298], [3.879901, 1.075613, 27.614653], [3.881488, 1.138508, 35.32587], [3.876635, 1.209905, 43.028024], [1.544821, 4.451729, 27.787179], [1.536502, 4.504218, 35.522854], [1.517565, 4.568028, 43.274626], [4.406043, 3.929064, 27.468189], [4.387998, 3.995509, 35.218656], [4.375599, 4.068328, 42.952019], [5.285884, 5.357115, 21.857366], [5.223426, 5.400568, 29.650733], [5.211462, 5.456632, 37.38755], [5.189717, 5.56815, 45.096558], [2.925861, 2.87777, 29.720142], [2.921684, 2.929794, 37.459473], [2.937856, 2.971541, 45.19644], [0.000158, 5.469688, 23.837006], [-0.015253, 5.522045, 31.556169], [-0.02167, 5.577794, 39.284714], [2.717848, 2.746282, 23.790124], [2.712247, 2.794545, 31.556169], [2.702783, 2.854461, 39.29003], [2.71192, 2.757165, 0.092831], [-0.015516, 5.492696, 27.683574], [-0.018505, 5.548863, 35.424362], [-0.027341, 5.619927, 43.120802], [2.719037, 2.766932, 27.676776], [2.708995, 2.821363, 35.424362], [2.699387, 2.889346, 43.163571], [2.713077, 5.469621, 25.736615], [2.706431, 5.527507, 33.445924], [2.698944, 5.590495, 41.166898], [0.000767, 2.721313, 25.617012], [-0.007044, 2.773743, 33.429771], [-0.016684, 2.83763, 41.155213], [2.728823, 5.478209, 22.132245], [2.717712, 5.515937, 29.666137], [2.711559, 5.570219, 37.4028], [2.697197, 0.19224, 45.122745], [5.434048, 2.813128, 29.659242], [5.425035, 2.868983, 37.418952], [5.402126, 2.942135, 45.126137]]}}, "run_times": ["r²SCAN relaxation of a strained layer in the DFT code, 4 runs (20 atoms): 28 to 79 s each on 16 vCPUs (AMD EPYC, Intel Xeon).", "r²SCAN bands and permittivity of a strained layer in the DFT code, 2 runs (20 atoms): 66 to 143 s each on 16 vCPUs (AMD EPYC, Intel Xeon).", "r²SCAN, HSE06, dielectric-dependent hybrid and spin–orbit levels of a strained layer in the DFT code, 2 runs (20 atoms): 95 to 185 s each on 16 vCPUs (AMD EPYC, Intel Xeon).", "r²SCAN relaxation of the superlattice (120 atoms): 303 s on 16 vCPUs (Intel Xeon)."]}